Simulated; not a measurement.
{"film": "amorphous In–Ga–Zn oxide (In:Ga:Zn = 5:1:3)", "defect": "a proton", "series": "Protons in whole cells of amorphous In–Ga–Zn oxides, from film to film", "method": "Plane-wave PAW DFT in our DFT code, at the one k-point (¼, ¼, ¼) and at the film's own fixed lattice. r²SCAN found the structures, with the middle of a smooth cutoff at 330 eV in the searches and then at 540 eV. HSE06, DD-PBE0 and HISS are single points at those structures, at 510 eV. DD-PBE0 has 1/ε∞ = 0.255 of exact exchange, by the film's calculated ε∞, and HISS is a double range-separated hybrid. An even number of electrons was relaxed without spin, and then tested for a lower magnetic state in r²SCAN, but not in the hybrids. \"HSE06, relaxed\" has each structure converged again in HSE06. The search alone was at the k-point (½, ½, ½). A site is named by the metals about its O in the perfect film. The proton was relaxed from three starts on every O, and from more on the lower ones, with no anneal of the film. The hydride was relaxed in holes throughout the cell, and again about the lowest. A minimum or a hop wasn't kept if its atoms that move over 0.5 Å are 20 or more, and form a chain across the cell, and so join their own images. A glass can relax for good when it's disturbed. So at low or limiting minima the defect was undone and the film relaxed, and any gain of over 0.05 eV was added back there, and at each minimum that is nearer to that film than to the first. That test can miss a gain, so a low site may still owe some of its depth to one. It can also find a gain that a form hadn't taken, which puts that form too high. At −1, H was also searched throughout the cell as a hydroxyl beside two electrons that metals trap, mostly by drawing two metals together as the O between them made way. That search was at (¼, ¼, ¼), and passed over any form whose undoing left the glass itself lower. Each such form has its own correction for images. It had no hops, so how fast it arises is unknown. The table's energies are r²SCAN single points at 540 eV on the search's structures. An O's lowest minimum may also be one that the search for hops came upon, and the low sites were searched hardest. The cell's lowest were relaxed again at 540 eV. A linear fit of ours, of the hybrids' energies to interatomic distances, then picked any further minima of charge +1 that a hybrid might put under the lowest, and up to three of those were converged too. One was passed over if it lay in another relaxed film, or if its own or a neighbour's undoing showed a gain in r²SCAN, or by that fit one of over half its depth in a hybrid. No value is the fit's. A formation energy has the Fermi level at the same method's conduction edge, with the atoms at rest, counts O from ½O₂ and H from ½H₂, and has Kumagai and Oba's correction for a charge's images, as the mean over the cell's converged structures at that charge. The level is the Fermi level at which the lowest forms that were found at the two charges tie, wherever they lie in the cell. It's counted from that edge, so one in the gap is negative. Lengths, charges and harmonic wavenumbers are r²SCAN's. In, Ga and Zn count as bonded to O within 2.65, 2.35 and 2.5 Å, and to H within 2.45, 2.2 and 2.25. A bond to O is broken or made if it passes that by 0.15 Å on both sides.", "film's_making": "The film is modelled by 6 cubic, periodic and stoichiometric cells of 168 atoms, with no surface and no hydrogen of their own. A learned potential cooled each from a melt, at 10 K/ps from 1,900 to 700 K, at no pressure. 2 more of this film's cells were dropped for beginning to crystallise. r²SCAN relaxed the cells to zero pressure, though a cube keeps a shear stress of about 1 GPa, and aged them: it put a vacancy (neutral, and +2) or a proton at each O, or a hydride beside each metal atom, relaxed, undid that and relaxed again, and kept any form that was over 0.04 eV lower with no O–O or metal–metal bond. A wider search can still find lower ones. A sputtered or ALD film isn't made so, and its structure may differ.", "known_errors": "In six cells of different compositions, r²SCAN's search for the proton went on with more starts at every O and about 70% more hops, which lowered the lowest site in one, by 0.06 eV. An anneal by a learned potential, of 32 ps at up to 900 K, then led to a deeper site in two, by 0.12 and 0.18 eV (9 and 15% of the long-range barrier), or in all six, by up to 0.5, if changes that span the cell count. None of those cells was of lowered density. Some of a site's depth in a hybrid may be a gain of the film's that r²SCAN lacks. The remaining tests were of defects at single sites in such films. Forms in five compositions were relaxed again in cells eight times as large, in r²SCAN at the lower cutoff and with no new search. Some bare vacancies then gave their electrons to the band, and fell by 0.4 to 1.5 eV (30% of r²SCAN's gap or more), so the small cell can hold forms that a film wouldn't. They were all three neutral ones whose filled level lay within 0.3 eV of the conduction edge, three of 13 from there to 0.7, and seven of nine at +1 within 0.6, but none of 13 deeper forms. With electrons kept at the defect, 39 levels moved by 0.05 eV (root mean square; 4% of that gap), and 81 formation energies by 0.06, but 20 others, in which more than five atoms move over 0.5 Å, by 0.18 (15%). At the same structures, 16 r²SCAN levels differed in VASP by 0.04 eV, and 40 formation energies by 0.07 (root mean squares; 3 and 5% of the gap). From each method's conduction edge, 29 levels lay on average 0.57 eV higher in r²SCAN than in the RPA with G₀W₀'s edge, and 0.40 higher in HSE06 (19 and 14% of G₀W₀'s gap). DD-PBE0's and HISS's differed from the RPA's by 2 and 5% of it (root mean squares), though their gaps are 17% wider. Those tests were made before the hydroxyl was searched at −1. With about twice the starts its energy stayed within 0.05 eV at 17 of 24 sites, fell at six, by up to 0.3 eV (about 25% of r²SCAN's gap), and rose at one, by 0.4. A site then also starts from the whole cell's other minima, which lowered about one in eight, by a median of 0.3 eV and up to 1.2. Others may be missed by as much. In cells eight times as large, 20 forms with two electrons trapped beside one H were relaxed again too. Five of the nine whose filled level lay over r²SCAN's conduction edge or within 0.3 eV of it gave them to the band, but none of 11 deeper ones. With their electrons kept, their levels moved by 0.05 eV (root mean square; 3% of r²SCAN's gap). With the hydroxyl, 13 r²SCAN levels differed in VASP by 0.02 eV (2% of the gap), and 11 lay on average 0.57 eV over the RPA's, HSE06's 0.36 over, DD-PBE0's 0.04 under and HISS's 0.06 over (19, 12, 1 and 2% of G₀W₀'s gap). The correction for images puts its whole charge at the H, which by a model of two point charges lowers its level by about 0.02 eV.", "lab_check": "We found no measured thermodynamic level or formation energy of this defect in an amorphous film, so those and their trends with composition are unchecked. r²SCAN and HSE06 make H a shallow donor in crystalline ZnO, In₂O₃ and β-Ga₂O₃, as H or muonium is observed to be, while DD-PBE0 and HISS put its (+1/−1) level 0.3 eV under β-Ga₂O₃'s conduction edge. In dense amorphous InGaZnO₄ each method makes the lowest H⁺ stabler than the lowest H⁻ up to the conduction edge, in all eight cells, and in HSE06 no neutral atom was stable at any of 58 sites, as measured carriers and muons imply. A hydroxyl beside two trapped electrons, which was searched after that check, is stabler than the cell's lowest H⁺ at the edge in one of them in DD-PBE0 and HISS, and in none in r²SCAN or HSE06. With no bar set, H⁻'s filled level there (at the 50 or so sites where it stood out from the valence band) was on average 27% shallower in HSE06 than a measured state that grows with H but may be OH's, and 3 to 6% deeper in HISS and DD-PBE0. Five of hydrogen's harmonic wavenumbers in crystalline ZnO and In₂O₃ were 5.3% from measured ones in r²SCAN (root mean square, with the stretches' anharmonicity taken out), which just misses our bar of 5%. HSE06's gap of amorphous InGaZnO₄ is 21% under measured ones, and DD-PBE0's and HISS's are 8 to 9% over.", "cell": {"name": "cell 5", "atoms": "In40 Ga8 Zn24 O96", "side_Å": 12.97, "film's_density_g/cm³": 6.31, "defects_per_cm³": "5e+20"}, "table_in_r²SCAN": {"columns": "the O and its metals; and at its lowest minimum, H's distances to that O and to the next in Å, the furthest move of an atom of the film in Å, and the energy. Energies are in eV, over the table's lowest.", "rows": ["72 In3Zn 0.969 2.58 0.5 1.07", "73 In3Zn 0.981 1.87 0.6 1.27", "74 In2Zn2 0.988 1.67 0.4 1.15", "75 In2Zn 1.000 1.62 0.7 0.00", "76 In2Zn2 0.972 1.97 0.8 1.19", "77 In2Ga 0.971 2.89 0.2 1.39", "78 InZn3 0.971 2.44 0.8 1.05", "79 InZn2 0.969 2.54 0.6 0.72", "80 In3Zn 1.008 1.70 0.6 1.28", "81 In3 1.035 1.48 0.4 0.63", "82 In4 0.985 2.07 1.8 0.91", "83 InGaZn 0.988 1.96 0.6 0.95", "84 In4 0.971 2.66 1.0 1.49", "85 In2Zn 0.981 1.96 0.3 0.99", "86 In4 0.987 1.82 0.4 1.23", "87 InGaZn2 0.971 2.11 0.8 0.95", "88 In3Ga 1.008 1.65 1.3 1.33", "89 In2Zn2 1.031 1.51 0.6 1.95", "90 In3Zn 0.976 2.25 0.9 0.94", "91 In3Zn 0.976 2.05 0.9 1.60", "92 In2Zn2 0.989 1.68 1.2 0.99", "93 In3Zn 0.976 2.03 0.6 0.67", "94 In2Zn 0.969 2.12 0.2 0.71", "95 In4 0.980 1.80 0.7 1.07", "96 In3Zn 0.996 1.72 0.9 0.87", "97 In2Ga 1.018 1.59 0.6 1.24", "98 In2Ga 1.007 1.56 0.3 1.35", "100 In2Zn2 0.985 1.90 0.9 1.45", "101 In4 1.010 1.68 0.6 1.42", "102 InZn3 0.966 2.12 0.5 1.42", "103 In2Zn2 0.988 1.69 0.5 0.85", "104 In2Zn2 1.003 1.65 1.0 0.77", "105 InGaZn 0.991 1.70 0.5 0.48", "106 GaZn2 0.986 1.80 0.4 0.68", "107 In4 0.966 2.36 1.8 0.88", "108 InGaZn 0.990 2.11 0.4 1.32", "109 In2Ga 0.982 1.69 0.2 1.75", "110 InGaZn2 1.064 1.36 0.7 1.22", "111 Ga2Zn 0.974 2.17 0.3 1.99", "112 In2Zn2 0.994 2.00 0.7 1.01", "113 In3Zn 0.996 1.77 0.3 1.15", "114 In2Zn 1.037 1.57 0.8 0.98", "115 In2Ga 1.015 1.57 0.4 0.61", "116 In4 0.983 1.98 0.7 1.20", "117 In2Zn2 0.971 2.23 1.0 1.36", "118 In4 1.037 1.54 1.0 1.06", "119 In4 0.993 1.78 0.5 0.56", "120 In3Zn 1.017 1.56 0.7 1.77", "121 InGaZn 1.100 1.36 0.5 0.74", "122 In2Zn2 0.998 1.68 0.5 0.84", "123 In2Zn2 0.986 1.96 0.9 1.16", "124 In2Zn2 0.991 1.73 1.5 0.64", "125 In2Zn2 0.984 1.85 0.8 0.95", "126 In2Ga 0.990 1.68 1.8 0.59", "127 InGaZn2 0.972 1.83 1.2 1.12", "128 In3Zn 0.989 1.98 0.9 1.51", "129 In3Zn 1.033 1.49 0.5 1.34", "130 InGaZn2 1.053 1.38 0.7 1.21", "131 In4 0.990 1.76 1.0 1.23", "132 InZn3 0.985 1.85 0.8 1.01", "133 InGaZn2 0.972 2.13 0.7 1.70", "134 In4 0.991 1.74 1.8 1.16", "135 In2Zn2 0.971 2.30 0.8 1.41", "136 In2Zn 1.007 1.58 0.7 0.84", "137 GaZn3 1.025 1.64 0.7 1.51", "138 In3Zn 1.023 1.53 0.7 1.45", "139 In3 0.971 2.42 0.4 1.05", "140 In3Zn 0.992 1.59 0.8 1.08", "141 In2GaZn 1.008 1.60 0.6 1.17", "142 In3Zn 0.973 2.36 0.7 1.65", "143 In3Ga 0.975 2.30 0.5 1.08", "144 In3Zn 0.986 1.86 0.8 0.95", "145 In3Zn 0.988 1.78 0.6 1.16", "146 In2Zn2 0.974 1.94 1.8 1.10", "147 In3 0.969 2.22 1.6 0.81", "148 InGaZn2 0.992 1.83 0.8 2.33", "149 GaZn3 1.020 1.62 0.7 1.42", "150 In2Zn 1.022 1.58 0.4 1.01", "151 In2Zn2 0.971 2.23 0.6 1.99", "152 InGa2 1.050 1.53 0.6 1.56", "153 In4 1.020 1.59 0.6 1.03", "154 In4Zn 0.968 2.27 0.6 1.12", "155 In4 0.973 2.11 0.3 1.36", "157 In3Zn 1.002 1.68 0.7 1.01", "158 In2GaZn 0.975 1.87 0.5 1.59", "159 InGaZn 0.970 2.45 0.3 1.23", "160 In2GaZn 1.004 1.67 0.6 2.00", "161 In2Ga 1.014 1.77 0.5 1.33", "162 In4 1.037 1.53 0.8 1.56", "163 InGaZn 0.973 2.26 0.5 1.53", "164 In4 0.981 1.95 0.4 1.95", "165 In2Zn2 1.031 1.57 0.6 1.41", "166 InGaZn 0.987 1.88 1.8 0.67", "167 In2Zn 1.058 1.42 0.5 0.67"], "mean_eV": 1.17, "standard_deviation_eV": 0.39, "mean_by_metals_eV": {"In2Zn": "0.74 at 7 sites", "In3": "0.83 at 3 sites", "InGaZn": "0.99 at 7 sites", "InZn3": "1.16 at 3 sites", "In2Ga": "1.18 at 7 sites", "In2Zn2": "1.19 at 17 sites", "In4": "1.21 at 15 sites", "In3Zn": "1.22 at 17 sites", "InGaZn2": "1.42 at 6 sites", "In2GaZn": "1.58 at 3 sites"}}, "O_on_which_no_minimum_was_kept": {"In2Zn2": 1, "In2Ga": 1}, "cell's_gap_eV": {"r²SCAN": 0.99, "HSE06": 2.06, "DD-PBE0": 2.79, "HISS": 2.96, "HSE06, relaxed": 2.12}, "lowest_at_charge_+1": [{"site": "O 75 (In2Zn)", "its_metals_in_the_perfect_film_(and_how_many_O_each_has)": "Zn at 1.89 Å (5 O), In at 2.02 Å (6 O), In at 2.10 Å (6 O)", "hydrogen_is": "a hydroxyl", "hydrogen": [{"nearest_O_Å": 0.999, "next_O_Å": 1.63, "between_those_O_Å": 2.56, "nearest_O's_metals": "In at 2.11 Å (6 O), Zn at 2.13 Å (5 O), In at 2.28 Å (6 O)", "Bader_charge_e": 0.63}], "H's_wavenumbers_cm⁻¹": [3044, 1032, 966], "film's_change": {"furthest_move": "Zn by 0.69 Å", "move_over_0.5_Å": "1 Zn and 1 O", "bonds_broken": "1 In–O and 1 Zn–O", "bonds_made": "1 Zn–O"}, "atoms_within_3.5_Å_xyz": "H 0.00 0.00 0.00; O 1.00 0.04 -0.06; O -1.41 0.33 0.74; Zn 1.00 1.86 1.05; In 2.03 -0.30 -1.87; O 1.23 0.31 2.53; In 2.06 -1.36 1.40; O -0.02 2.86 -0.42; In -1.01 -0.17 2.81; Zn -3.02 -0.56 -0.03; O 0.75 -2.13 -2.16; In -2.20 2.23 0.51; O -2.12 -2.43 -0.42; O 0.97 1.15 -2.94; O 0.88 -3.17 1.01; In -0.30 -3.39 -0.77", "formation_energy_eV": {"r²SCAN": -1.81, "HSE06": -1.66, "DD-PBE0": -1.34, "HISS": -1.35, "HSE06, relaxed": -1.6}}], "lowest_H⁻_at_charge_−1,_from_157_starts": [{"hydrogen_is": "H on metal", "hydrogen": [{"nearest_O_Å": 2.574, "its_metals": "In at 1.96 Å (5 O), In at 1.96 Å (5 O)", "Bader_charge_e": -0.49}], "H's_wavenumbers_cm⁻¹": [1376, 793, 716], "film's_change": {"furthest_move": "O by 0.91 Å", "move_over_0.5_Å": "1 O", "bonds_made": "1 In–O"}, "atoms_within_3.5_Å_xyz": "H 0.00 0.00 0.00; In -0.70 -1.80 0.30; In 1.15 1.25 0.98; O -2.49 -0.50 0.44; O 2.60 -0.10 0.16; Zn -0.29 -0.17 -2.61; O -0.19 -1.91 -1.83; O -0.66 2.21 1.64; O 1.24 -0.09 2.56; O 1.27 -2.69 0.58; Zn -2.18 0.95 1.89; O 1.36 0.88 -2.67; Ga 2.70 0.11 -1.65; O -1.97 0.80 -2.37; O 1.22 2.93 -0.35; Ga -3.22 0.07 -1.19", "formation_energy_eV": {"r²SCAN": 1.18, "HSE06": 1.05, "DD-PBE0": 0.72, "HISS": 0.61, "HSE06, relaxed": 1.03}}, {"hydrogen_is": "H on metal", "hydrogen": [{"nearest_O_Å": 2.384, "its_metals": "In at 1.79 Å (5 O), In at 2.00 Å (5 O)", "Bader_charge_e": -0.41}], "H's_wavenumbers_cm⁻¹": [1667, 782, 604], "film's_change": {"furthest_move": "O by 0.49 Å"}, "atoms_within_3.5_Å_xyz": "H 0.00 0.00 0.00; In -0.11 1.19 -1.33; In 0.69 -0.33 1.84; O 1.98 -1.24 0.47; O -1.28 0.57 1.98; O 0.39 -0.78 -2.51; O -2.22 1.30 -1.18; Zn 1.83 -1.76 -1.42; Zn -2.81 0.81 0.59; O -0.35 3.01 -0.05; O 1.38 1.94 1.92; O 1.85 2.11 -1.51; O -0.25 -3.39 -0.03", "formation_energy_eV": {"r²SCAN": 1.29, "HSE06": 1.13, "DD-PBE0": 0.8, "HISS": 0.7, "HSE06, relaxed": 1.11}}], "level_(+1/−1)_with_H⁻_alone_at_−1,_from_the_conduction_edge_eV": {"r²SCAN": 1.49, "HSE06": 1.36, "DD-PBE0": 1.03, "HISS": 0.98, "HSE06, relaxed": 1.31}, "methods_agree_on_its_sign": true, "lowest_hydroxyls_beside_two_trapped_electrons_at_charge_−1,_from_405_starts": [{"hydrogen_is": "a hydroxyl", "hydrogen": [{"nearest_O_Å": 0.994, "next_O_Å": 1.82, "between_those_O_Å": 2.72, "nearest_O's_metals": "Zn at 2.17 Å (4 O), In at 2.21 Å (5 O), In at 2.28 Å (6 O)", "Bader_charge_e": 0.61}], "trapped_electrons": {"of_the_highest_filled_level": "In with 4 O has 22% (and gains 0.63 e), In with 5 O has 11% (and gains 0.26 e)", "closest_of_those_metals": "In–In at 2.80 Å, against 3.14 in the perfect film"}, "H's_wavenumbers_cm⁻¹": [3217, 1063, 756], "film's_change": {"furthest_move": "O by 1.32 Å", "move_over_0.5_Å": "1 O", "bonds_broken": "1 In–O", "bonds_made": "1 In–O"}, "atoms_within_3.5_Å_xyz": "H 0.00 0.00 0.00; O 0.60 0.79 -0.07; O -0.19 -1.81 0.14; Zn 1.75 -0.23 -1.60; In 0.97 1.27 2.06; O 0.33 0.80 -2.59; Zn -0.59 -1.96 2.05; In -0.02 2.65 -1.23; O -1.05 2.09 1.96; In -1.30 -0.50 -2.84; O 0.74 -0.80 3.00; Ga 1.20 -2.97 -0.16; O -2.19 -0.95 2.25", "formation_energy_eV": {"r²SCAN": 0.57, "HSE06": 0.37, "DD-PBE0": 0.07, "HISS": 0.14, "HSE06, relaxed": 0.34}, "notes": ["Here, in r²SCAN and HSE06, the highest filled level lies over the conduction edge or within 0.3 eV of it, so in a larger cell the band may take its electrons."]}, {"hydrogen_is": "a hydroxyl", "hydrogen": [{"nearest_O_Å": 0.978, "next_O_Å": 1.81, "between_those_O_Å": 2.75, "nearest_O's_metals": "Zn at 2.03 Å (4 O), Zn at 2.04 Å (4 O), In at 2.26 Å (6 O)", "Bader_charge_e": 0.6}], "trapped_electrons": {"of_the_highest_filled_level": "In with 3 O has 26% (and gains 0.86 e), Zn with 4 O has 10% (and gains 0.13 e), Zn with 4 O has 5% (and gains 0.13 e)", "closest_of_those_metals": "In–Zn at 2.75 Å, against 3.18 in the perfect film"}, "H's_wavenumbers_cm⁻¹": [3443, 1000, 890], "film's_change": {"furthest_move": "O by 1.91 Å", "move_over_0.5_Å": "2 O and 1 In", "bonds_broken": "4 In–O and 2 Zn–O", "bonds_made": "1 In–O and 1 Zn–O"}, "atoms_within_3.5_Å_xyz": "H 0.00 0.00 0.00; O 0.00 0.97 0.13; O -0.16 -1.61 -0.82; Zn 1.09 1.54 1.76; In 0.14 1.66 -2.02; Ga -1.85 -1.11 -1.48; Zn -1.74 1.90 0.62; O 1.86 0.42 -1.88; Ga 1.55 -1.38 -1.75; O -1.80 0.68 -1.95; O -2.69 0.34 1.26; O 0.35 0.12 3.00; In -1.56 -0.89 2.50; O -0.21 -2.42 2.05; O -0.49 2.84 1.86", "formation_energy_eV": {"r²SCAN": 0.63, "HSE06": 0.48, "DD-PBE0": 0.17, "HISS": 0.33, "HSE06, relaxed": 0.46}, "notes": ["Here, in r²SCAN, the highest filled level lies over the conduction edge or within 0.3 eV of it, so in a larger cell the band may take its electrons.", "The film doesn't go back once this form is undone, but in r²SCAN stays 0.09 eV over where it began, which could hide a gain of its own."]}, {"hydrogen_is": "a hydroxyl", "hydrogen": [{"nearest_O_Å": 0.97, "next_O_Å": 2.34, "between_those_O_Å": 3.26, "nearest_O's_metals": "Zn at 2.04 Å (4 O), Zn at 2.22 Å (6 O), In at 2.32 Å (5 O)", "Bader_charge_e": 0.57}], "trapped_electrons": {"of_the_highest_filled_level": "In with 3 O has 21% (and gains 0.72 e), In with 5 O has 10% (and gains 0.28 e)", "closest_of_those_metals": "In–In at 2.84 Å, against 3.47 in the perfect film"}, "H's_wavenumbers_cm⁻¹": [3666, 857, 672], "film's_change": {"furthest_move": "O by 2.84 Å", "move_over_0.5_Å": "1 O and 1 In", "bonds_broken": "3 In–O", "bonds_made": "1 Zn–O"}, "atoms_within_3.5_Å_xyz": "H 0.00 0.00 0.00; O -0.89 0.25 0.28; O 2.15 0.31 -0.89; Zn -1.49 1.86 -0.83; Ga 1.69 2.02 -0.23; Zn -1.56 -1.27 1.75; O 0.26 2.53 -1.26; O 1.15 2.09 1.57; In -1.02 1.48 2.23; O -0.07 -0.21 2.95; Zn -2.37 -1.02 -1.62; O -0.97 -2.43 -1.67; O 2.29 -1.15 1.93; Zn 1.93 0.56 2.68; O -2.88 -1.81 0.14; O -2.60 0.84 -2.10; In 3.26 -1.17 0.17", "formation_energy_eV": {"r²SCAN": 0.63, "HSE06": 0.36, "DD-PBE0": 0.05, "HISS": 0.07, "HSE06, relaxed": 0.32}, "notes": ["Here, in r²SCAN, the highest filled level lies over the conduction edge or within 0.3 eV of it, so in a larger cell the band may take its electrons.", "The film doesn't go back once this form is undone, but in r²SCAN stays 0.32 eV over where it began, which could hide a gain of its own."]}], "that_level_with_the_lower_of_H⁻_and_a_hydroxyl_beside_two_trapped_electrons_eV": {"r²SCAN": 1.19, "HSE06": 1.01, "DD-PBE0": 0.7, "HISS": 0.71, "HSE06, relaxed": 0.96}, "methods_agree_on_that_one's_sign": true, "note_on_it": "In r²SCAN it rests on a shallow trap, whose electrons the band may take in a larger cell.", "notes": ["The defect was undone at 40 minima of charge +1, and the film gained under 0.05 eV at each."], "run_times": ["rough r²SCAN relaxations of a search, in our DFT code, 181 runs (168 to 169 atoms): 157 to 3,230 s each on 4 vCPUs (AMD EPYC, Intel Xeon).", "r²SCAN single points at the search's sites, with the search for lower states, in our DFT code, 4 runs (169 atoms): 81 to 106 s each on one H200.", "r²SCAN single points at the search's sites, with the search for lower states, in our DFT code (169 atoms): 10 s on one H100.", "r²SCAN relaxation and single point, in our DFT code, 3 runs (169 atoms): 13 to 17 s each on one H200.", "single points in HSE06, DD-PBE0, HISS, with the search for lower states, in our DFT code, 13 runs (168 to 169 atoms): 37 to 58 s each on one H200.", "HSE06 relaxation and single point, in our DFT code, 4 runs (168 to 169 atoms): 24 to 29 s each on one H200.", "r²SCAN relaxation and single point, in our DFT code, 6 runs (168 to 169 atoms): 153 to 941 s each on 8 vCPUs (AMD EPYC, Intel Xeon).", "rough r²SCAN relaxations of a search, in our DFT code (168 atoms): 63 s on 8 vCPUs (AMD EPYC).", "single points in r²SCAN, HSE06, DD-PBE0, HISS, with the search for lower states, in our DFT code (168 atoms): 136 s on one H200.", "single points in HSE06, with the search for lower states, in our DFT code (168 atoms): 36 s on one H200.", "the whole cell's rough r²SCAN force constants, by finite differences, in our DFT code, 10 runs (169 atoms): 127 to 193 s each on one H200.", "r²SCAN saddle search and single point, in our DFT code, 9 runs (169 atoms): 13 to 23 s each on one H200.", "HSE06 saddle search and single point, in our DFT code, 9 runs (169 atoms): 30 to 72 s each on one H200.", "the molecule H₂ in each method, in our DFT code (2 atoms): 44 s on one H200.", "r²SCAN saddle search and single point, in our DFT code, 7 runs (169 atoms): 225 to 727 s each on 8 vCPUs (AMD EPYC, Intel Xeon).", "single points in HSE06, DD-PBE0, HISS, with the search for lower states, in our DFT code, 7 runs (169 atoms): 40 to 76 s each on one H100.", "HSE06 saddle search and single point, in our DFT code, 6 runs (169 atoms): 36 to 57 s each on one H100.", "the whole cell's rough r²SCAN force constants, by finite differences, in our DFT code, 7 runs (169 atoms): 140 to 161 s each on one H100.", "r²SCAN force constants by finite differences, in our DFT code, 3 runs (169 atoms): 10 to 14 s each on one H200.", "single points in HSE06, DD-PBE0, HISS, with the search for lower states, in our DFT code, 3 runs (169 atoms): 1,074 to 1,501 s each on 16 vCPUs (AMD EPYC 9755, Intel Xeon 6975P-C).", "HSE06 relaxation and single point, in our DFT code, 3 runs (169 atoms): 855 to 1,011 s each on 16 vCPUs (AMD EPYC 9755).", "r²SCAN force constants by finite differences, in our DFT code, 3 runs (169 atoms): 342 to 785 s each on 8 vCPUs (AMD EPYC, Intel Xeon)."]}